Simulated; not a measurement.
{"formula": "C6H16N2O10Te2V2", "space_group": "P-1", "property": "effective masses", "method": {"name": "r²SCAN+rVV10 without spin–orbit coupling or phonons, as the bare bands' conductivity masses, averaged over each edge's carriers at 300 K", "program": "The DFT code and BoltzTraP2 26.3.1"}, "notes": ["A carrier's mass is the harmonic mean over directions.", "The distance to the next band is the least at one k-point, among the states within 0.1 eV of the edge.", "Spin–orbit coupling on its heavy atoms can change the masses markedly.", "Values are capped at 50 mₑ. A heavier mass is only rough, and the interpolation's noise can make it far too light.", "Coordinates of k are in the reciprocal axes of the conventional cell.", "The remaining notes are on the crystal's structure and ground state.", "The gap in r²SCAN+rVV10 is typically 20 to 30% too narrow, by our tests."], "caution": "Some of these results are doubtful; see the notes after them.", "structure": {"cell": {"a": 6.69, "b": 6.973, "c": 8.59, "alpha": 70.92, "beta": 80.55, "gamma": 86.06}, "sites": [["N", "2i", 0.2131, 0.037, 0.4727], ["H", "2i", 0.0387, 0.2821, 0.3457], ["H", "2i", 0.1087, 0.9535, 0.2893], ["H", "2i", 0.1233, 0.3076, 0.5238], ["H", "2i", 0.2481, 0.6037, 0.3697], ["H", "2i", 0.2626, 0.9691, 0.5875], ["H", "2i", 0.3252, 0.6332, 0.5489], ["H", "2i", 0.3443, 0.0983, 0.3878], ["H", "2i", 0.4393, 0.7787, 0.3453], ["V", "2i", 0.1576, 0.2812, 0.935], ["C", "2i", 0.0616, 0.2033, 0.4742], ["C", "2i", 0.1368, 0.8769, 0.417], ["C", "2i", 0.2982, 0.7122, 0.4215], ["O", "2i", 0.0567, 0.7932, 0.9031], ["O", "2i", 0.067, 0.3748, 0.7625], ["O", "2i", 0.3083, 0.0722, 0.9384], ["O", "2i", 0.3054, 0.454, 0.9726], ["O", "2i", 0.4434, 0.8303, 0.7306], ["Te", "2i", 0.3345, 0.7586, 0.9498]], "relaxed_in": "r²SCAN+rVV10", "starting_structure": "a measured one from the Crystallography Open Database"}, "values": {"electron_mass_mₑ": 3.6, "electron_masses_by_direction_mₑ": {"along a": 1.9, "at 3° from b": 3.2, "normal to the ab plane": "over 50"}, "electron_density_of_states_mass_mₑ": 6.6, "effective_density_of_conduction_states_at_300_K_per_cm3": 4.3e+20, "conduction_bottom_at": "zone-boundary point k = (0.5, 0, 0.5)", "distance_to_the_next_conduction_band_eV": 0.2, "hole_mass_mₑ": 2.7, "hole_masses_by_direction_mₑ": {"at 4° from [110]": 1.4, "at 10° from [1−10]": 2.7, "at 10° from the normal to the ab plane": 15}, "hole_density_of_states_mass_mₑ": 3.4, "effective_density_of_valence_states_at_300_K_per_cm3": 1.6e+20, "valence_top_at": "zone-boundary point k = (0.5, 0, 0)", "distance_to_the_next_valence_band_eV": 0.27}, "ground_state": {"method": "r²SCAN+rVV10", "program": "dft", "energy_above_hull_meV_per_atom": 161, "magnetic_order": "none"}, "notes_on_the_results": {"notes": ["The conduction band comes within 0.02 eV of its bottom at the zone-boundary point k = (0.5, 0, 0) too.", "Electrons, whose edge lies at the zone-boundary point k = (0.5, 0, 0.5): 1.87 mₑ along a, 3.24 at 3° from b and 1200 normal to the ab plane, with a harmonic mean of 3.56. Their band comes within 0.02 eV of that edge at the zone-boundary point k = (0.5, 0, 0), where the gap counts as direct. Their density-of-states mass, with all bands and valleys, is 6.65 mₑ. At the edge's own wavevector, the next band lies 0.30 eV higher. Among the states within 0.1 eV of the edge, that vertical distance falls to about 0.20 eV."], "on_the_method": {"known_error": "We have no test on bands as narrow as its electrons', whose masses depend strongly on the functional, and whose real carriers often hop as small polarons, while in our tests the holes' masses of nine semiconductors were 13% off HSE06's."}}, "run_times": {"this_property": ["r²SCAN+rVV10 single point with band energies, 6 runs (38 atoms, 32 k-points): from 8 s (bands at 1 k-point) to 49 s (bands at 320 k-points) on 16 vCPUs (AMD EPYC), summing to 2.9 min.", "BoltzTraP2, band interpolation and Boltzmann transport (38 atoms, 7 bands, 546 irreducible k-points): 8 s on 4 vCPUs (AMD EPYC).", "Together these used 47 vCPU-minutes."]}}